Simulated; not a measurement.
{"formula": "V5Mn4Rh", "space_group": "P4/mmm", "property": "electric field gradients and quadrupole couplings", "method": {"name": "r²SCAN", "program": "dft", "known_error": "In our tests on 74 crystals, none a known magnet or with a U, 83 quadrupole couplings lay typically 10% from the measured ones, but small ones can be far off, and in four salts with nearly degenerate d orbitals Fe's Mössbauer splittings were mostly 1.6 to 3 times too large."}, "notes": ["The gradients are for atoms at rest. Vzz is the tensor's principal value of largest size. A coupling is the size of eQVzz/h, for the isotope's tabulated quadrupole moment Q (Stone, IAEA, INDC(NDS)-0833, 2021). A site's number counts its element's sites in the structure's order.", "The gradients are those of the magnetic state, whose order, uneven filling of the orbitals or slight distortion can give a site a gradient or an asymmetry that the structure's symmetry forbids. Where it makes a site's atoms differ, the largest is given. An NQR line leaves out the hyperfine field of that order, which would split it.", "The remaining notes are on the crystal's structure and ground state.", "r²SCAN can give a metal moments that are too large, or that the real one lacks, and can choose the wrong order.", "r²SCAN's large moments on V made several metals' volumes over 5% too large in our tests."], "caution": "Some of these results are doubtful; see the notes after them.", "structure": {"cell": {"a": 2.981, "c": 15.083}, "sites": [["V", "1a", 0, 0, 0], ["V", "2g", 0, 0, 0.1981], ["V", "2g", 0, 0, 0.3948], ["Mn", "2h", 0.5, 0.5, 0.0987], ["Mn", "2h", 0.5, 0.5, 0.2957], ["Rh", "1d", 0.5, 0.5, 0.5]], "relaxed_in": "r²SCAN", "starting_structure": "a calculated one from the Alexandria database"}, "values": {"sites": {"V1": {"Vzz_1e21_V_per_m2": 0.06, "asymmetry": 0.0, "Vzz_axis": "along c", "isotope": "51V", "quadrupole_coupling_size_MHz": 0.077, "highest_NQR_line_MHz": 0.016}, "V2": {"Vzz_1e21_V_per_m2": 0.42, "asymmetry": 0.0, "Vzz_axis": "along c", "isotope": "51V", "quadrupole_coupling_size_MHz": 0.534, "highest_NQR_line_MHz": 0.114}, "V3": {"Vzz_1e21_V_per_m2": 0.23, "asymmetry": 0.0, "Vzz_axis": "along c", "isotope": "51V", "quadrupole_coupling_size_MHz": 0.287, "highest_NQR_line_MHz": 0.062}, "Mn1": {"Vzz_1e21_V_per_m2": -0.12, "asymmetry": 0.0, "isotope": "55Mn", "quadrupole_coupling_size_MHz": 0.938, "highest_NQR_line_MHz": 0.281}, "Mn2": {"Vzz_1e21_V_per_m2": 0.18, "asymmetry": 0.0, "isotope": "55Mn", "quadrupole_coupling_size_MHz": 1.45, "highest_NQR_line_MHz": 0.436}, "Rh": {"Vzz_1e21_V_per_m2": -1.63, "asymmetry": 0.0}}}, "ground_state": {"method": "r²SCAN", "program": "dft", "energy_above_hull_meV_per_atom": 35, "magnetic_order": "ferrimagnetic"}, "notes_on_the_results": {"notes": ["At V1, a coarser mesh of k-points changes the gradient by 17%.", "At V3, a coarser mesh of k-points changes the gradient by 6%.", "By Löwdin's projections, V1's d orbitals hold 3.94 electrons, and dxy + dx²−y² − (dxz + dyz)/2 − dz² is 0.00, with z along the axis of Vzz; V2's d orbitals hold 3.94 electrons, and dxy + dx²−y² − (dxz + dyz)/2 − dz² is +0.01, with z along the axis of Vzz; V3's d orbitals hold 3.87 electrons, and dxy + dx²−y² − (dxz + dyz)/2 − dz² is +0.04, with z along the axis of Vzz. These counts move charge from anions to cations, so they compare only between sites with like neighbours, and to about 0.03 electron. A positive imbalance makes Vzz more positive, but uneven p orbitals, which aren't counted, often outweigh it.", "At Mn1, Mn2 and Rh, a coarser mesh of k-points may change the gradient by up to a quarter, or by 0.04 × 10²¹ V/m² where it is small."]}, "run_times": {"this_property": ["r²SCAN single point with electric field gradients, 2 runs (10 atoms, spin-polarised): 51 s (1,350 k-points) and 77 s (2,888 k-points) on 16 vCPUs (AMD EPYC).", "r²SCAN single point (10 atoms, 676 k-points, spin-polarised): 88 s on 4 vCPUs (AMD EPYC).", "Together these used 40 vCPU-minutes."]}}